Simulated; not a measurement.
{"material": "amorphous Y₀.₇Ta₀.₃O₁.₃₁N₀.₃₃ on monolayer MoS₂", "family": "amorphous insulators on monolayer channels", "design": {"channel": "MoS2", "host": "Y", "guest": "Ta", "share": 0.3, "nitrogen": 0.2}, "what": "one periodic stack of amorphous Y₀.₇Ta₀.₃O₁.₃₁N₀.₃₃ and monolayer MoS₂, with two interfaces", "formula": "Mo12Ta12Y28H8N14O55S24", "method": "A stack is periodic, with one perfect trigonal prismatic sheet of 12 formula units between the two faces of a film of the insulator. The film was melted and quenched alone by the learned potential PET-MAD, with every mass set to 25 u, and four hydrogens on each face, which extra anions balance (two H₂O in an oxide). Restraints kept it within 21 Å, the anions apart, and each hydrogen on an anion near its face. That potential, with D3's dispersion, laid the sheet on the film and set the stack's height. Then r²SCAN+rVV10 relaxed its atoms for up to about eight steps at Γ, and r²SCAN at one other k-point lined up the sheet and the film's middle by the potentials at their atoms. The insulator's edges are medians over 6 cells of the glass alone, which PET-MAD quenched and r²SCAN relaxed. They are from PBE0 with 1/ε∞ of exact exchange, in one snapshot of PET-MAD's zero-point and 300 K vibrations. The sheet is cut from the 2H crystal, as r²SCAN+rVV10 relaxes that. Its edges are the free sheet's in HSE06, each moved as spin–orbit coupling moves r²SCAN's. The code is our DFT code, but for the crystal, the spin–orbit shifts and the glass's ε∞, which are VASP's.", "check_against_measurements": {"summary": "This method failed its check, against 20 barriers for holes by photoemission on MoS₂ and WS₂ of one or more layers. A change of insulator was 1.31 eV off (root mean square), where 0.5 was allowed and predicting no change gives 1.28. The values were 1.0 eV off, and the worst, one each of TiO₂ and ZnO, 2.5 eV. Three changes of channel on silica were 0.95 eV off, against 0.57. Six conduction edges by internal photoemission were from 0.4 eV too low to 1.4 eV too high. These figures are from before hydrogen was tethered to the anions in the melt. The channel's gap, which the barrier for electrons subtracts, is unchecked, as are the density, the permittivity and the bonds.", "properties": {}}, "caveats": ["The barriers rest on the dipoles of the film's faces, which the potential and the assumed amount of hydrogen set, and the standard errors leave that out. The potential feels no long-range field, and nothing keeps a film unpolarised. So a stack's barriers are for the film's middle, between faces whose own can differ by 2 eV. An insulator that is grown on a sheet may meet it quite differently, and its screening of the sheet's gap isn't included.", "A stack has a gap if r²SCAN gives it over 0.3 eV at its one k-point. The others are averaged in, and the mean is unsound if they are the majority.", "By our own rule, a cell is partly crystallised if its cations' strongest Bragg peak is over half a perfect crystal's. Glassy ones have 0.15 to 0.4 of it, and some lie between.", "The hybrid's gaps of these glasses can miss those of real films by about 2 eV either way. Silica's is 9.9 eV against a measured 8.9 (Afanas'ev and Stesmans, 2000).", "The quick quench leaves defects in some films, such as molecules of water, or silicon with under four anions."], "this_stack": {"electron_barrier_ev": 3.183, "hole_barrier_ev": -0.352, "r2scan_gap_at_one_k_point_ev": 0.152}, "mean_of_all_stacks": {"electron_barrier_ev": 3.009, "hole_barrier_ev": -0.177, "percent_with_a_gap": 86.667}, "partly_crystallised": false, "strongest_bragg_peak_of_the_cations": 0.285, "closest_pair_across_without_hydrogen": {"atoms": "S–O", "angstrom": 2.95}, "hydrogens_on_no_anion": 0, "oxygens_with_two_or_more_hydrogens": 0, "quench_ps": 14.4, "structure_from_learned_potential": {"lattice_angstrom": [[11.0, 0.0, 0.0], [-5.5, 9.526, 0.0], [0.0, 0.0, 24.973]], "sites_fractional": [["Mo", 0.1624, 0.6597, 0.059], ["S", 0.8295, 0.3257, 0.9969], ["S", 0.8294, 0.3277, 0.1214], ["Mo", 0.3311, 0.9958, 0.0584], ["S", 0.9968, 0.6607, 0.9963], ["S", 0.9943, 0.6575, 0.1203], ["Mo", 0.1643, 0.1636, 0.0589], ["S", 0.8303, 0.8283, 0.9969], ["S", 0.8303, 0.8286, 0.1213], ["Mo", 0.3313, 0.4952, 0.0596], ["S", 0.9967, 0.1612, 0.9971], ["S", 0.9971, 0.1613, 0.1215], ["Mo", 0.4977, 0.8282, 0.0594], ["S", 0.1626, 0.4929, 0.9976], ["S", 0.1632, 0.4946, 0.1217], ["Mo", 0.4971, 0.3283, 0.0593], ["S", 0.1639, 0.9963, 0.9967], ["S", 0.1664, 0.9983, 0.1203], ["Mo", 0.6644, 0.6618, 0.0593], ["S", 0.3312, 0.3294, 0.9969], ["S", 0.3306, 0.329, 0.1218], ["Mo", 0.8301, 0.9947, 0.0593], ["S", 0.498, 0.6621, 0.9973], ["S", 0.4983, 0.6626, 0.1217], ["Mo", 0.6637, 0.1603, 0.0594], ["S", 0.33, 0.8272, 0.9966], ["S", 0.3285, 0.8282, 0.1211], ["Mo", 0.8291, 0.4924, 0.0583], ["S", 0.4981, 0.1622, 0.9968], ["S", 0.4968, 0.1609, 0.1216], ["Mo", 0.9966, 0.8279, 0.059], ["S", 0.6631, 0.4946, 0.9967], ["S", 0.6654, 0.4955, 0.1214], ["Mo", 0.9959, 0.3265, 0.0595], ["S", 0.6633, 0.9942, 0.9971], ["S", 0.6637, 0.9945, 0.1217], ["N", 0.8356, 0.0749, 0.5575], ["O", 0.126, 0.9433, 0.7321], ["Y", 0.9053, 0.6216, 0.2565], ["O", 0.6725, 0.7469, 0.5224], ["Y", 0.487, 0.5431, 0.546], ["Y", 0.2359, 0.6807, 0.3397], ["O", 0.1499, 0.1602, 0.5668], ["Y", 0.1773, 0.7655, 0.7288], ["Y", 0.2076, 0.7134, 0.8513], ["Ta", 0.2042, 0.3821, 0.4252], ["N", 0.7427, 0.6167, 0.7303], ["N", 0.1654, 0.6508, 0.6419], ["O", 0.8638, 0.6944, 0.3328], ["O", 0.2914, 0.5688, 0.8753], ["O", 0.7798, 0.1769, 0.4085], ["Ta", 0.7223, 0.3778, 0.5763], ["O", 0.5433, 0.7906, 0.8466], ["O", 0.0868, 0.2096, 0.461], ["N", 0.2328, 0.0275, 0.4146], ["O", 0.5704, 0.3982, 0.5539], ["Y", 0.1712, 0.3145, 0.6446], ["N", 0.1242, 0.193, 0.7662], ["N", 0.9729, 0.4652, 0.274], ["Y", 0.4088, 0.7029, 0.6549], ["O", 0.9262, 0.8446, 0.6103], ["O", 0.9772, 0.0826, 0.6554], ["Ta", 0.9885, 0.4866, 0.654], ["Ta", 0.7945, 0.8206, 0.4621], ["Y", 0.5821, 0.2652, 0.4581], ["Y", 0.84, 0.2529, 0.774], ["O", 0.5382, 0.0379, 0.4766], ["N", 0.3768, 0.7507, 0.5394], ["O", 0.8851, 0.9075, 0.3859], ["O", 0.3715, 0.2163, 0.8684], ["O", 0.3425, 0.5021, 0.4707], ["Y", 0.7351, 0.7724, 0.667], ["O", 0.0299, 0.3969, 0.8255], ["O", 0.2713, 0.2913, 0.3782], ["Ta", 0.355, 0.1716, 0.3649], ["O", 0.9714, 0.5495, 0.7263], ["N", 0.616, 0.1982, 0.6125], ["O", 0.0339, 0.8295, 0.2157], ["Y", 0.5963, 0.9057, 0.5384], ["O", 0.0029, 0.3673, 0.5957], ["Ta", 0.8494, 0.577, 0.7797], ["N", 0.8641, 0.5316, 0.6171], ["O", 0.5325, 0.3651, 0.3899], ["Y", 0.776, 0.1259, 0.6436], ["Y", 0.9402, 0.5691, 0.4584], ["Y", 0.5528, 0.3689, 0.8326], ["O", 0.8112, 0.4494, 0.3859], ["Y", 0.0698, 0.8695, 0.3578], ["O", 0.0899, 0.6819, 0.5199], ["O", 0.2839, 0.9866, 0.6333], ["O", 0.3957, 0.8776, 0.7022], ["O", 0.4566, 0.2326, 0.7563], ["Ta", 0.7415, 0.8338, 0.3314], ["O", 0.5137, 0.1231, 0.3799], ["O", 0.7862, 0.6501, 0.4419], ["Y", 0.248, 0.4527, 0.7894], ["O", 0.9482, 0.3066, 0.6947], ["O", 0.8421, 0.9136, 0.753], ["Y", 0.9135, 0.3483, 0.348], ["O", 0.6606, 0.1026, 0.7207], ["O", 0.0605, 0.4338, 0.4634], ["Ta", 0.0203, 0.0333, 0.726], ["N", 0.3859, 0.8143, 0.2667], ["O", 0.7102, 0.0703, 0.8243], ["Y", 0.3715, 0.1693, 0.581], ["Y", 0.2914, 0.8424, 0.4742], ["O", 0.329, 0.9181, 0.8115], ["Y", 0.5194, 0.9047, 0.7747], ["O", 0.2626, 0.6594, 0.7786], ["N", 0.2689, 0.0702, 0.304], ["Ta", 0.1872, 0.0832, 0.4812], ["O", 0.6319, 0.8913, 0.6276], ["N", 0.7834, 0.3587, 0.5054], ["O", 0.3023, 0.4777, 0.7024], ["O", 0.6811, 0.4613, 0.2878], ["Y", 0.6592, 0.7124, 0.7977], ["O", 0.2979, 0.4757, 0.589], ["O", 0.1464, 0.4555, 0.3656], ["Y", 0.2562, 0.9247, 0.2406], ["Y", 0.4896, 0.4484, 0.7043], ["O", 0.4687, 0.4903, 0.7938], ["Ta", 0.9622, 0.0104, 0.5713], ["O", 0.6594, 0.9509, 0.3372], ["O", 0.6069, 0.6475, 0.352], ["O", 0.683, 0.9136, 0.4474], ["O", 0.1246, 0.7648, 0.2962], ["O", 0.7469, 0.3792, 0.7944], ["O", 0.3726, 0.243, 0.4908], ["O", 0.4096, 0.8334, 0.3962], ["O", 0.745, 0.5955, 0.8402], ["O", 0.0339, 0.7144, 0.8087], ["O", 0.5608, 0.7504, 0.7273], ["Ta", 0.5897, 0.001, 0.4024], ["N", 0.2289, 0.9728, 0.5259], ["Y", 0.468, 0.1017, 0.6877], ["O", 0.358, 0.2728, 0.652], ["Y", 0.1782, 0.5431, 0.5429], ["O", 0.8012, 0.8497, 0.2649], ["Y", 0.888, 0.2254, 0.4883], ["Ta", 0.6908, 0.5219, 0.3554], ["O", 0.1174, 0.723, 0.4054], ["N", 0.9666, 0.9382, 0.4971], ["O", 0.5552, 0.6004, 0.6331], ["Y", 0.2738, 0.0875, 0.804], ["Y", 0.1136, 0.8051, 0.5932], ["H", 0.3936, 0.7577, 0.2357], ["H", 0.9865, 0.8679, 0.1954], ["H", 0.0126, 0.4372, 0.2423], ["H", 0.4873, 0.8746, 0.2794], ["H", 0.2906, 0.529, 0.9095], ["H", 0.7061, 0.0324, 0.8594], ["H", 0.4637, 0.7087, 0.8634], ["H", 0.0238, 0.3686, 0.8624]]}, "structure_after_r2scan": {"lattice_angstrom": [[11.0, 0.0, 0.0], [-5.5, 9.526, 0.0], [0.0, 0.0, 24.973]], "sites_fractional": [["Mo", 0.1503, 0.6476, 0.042], ["S", 0.8175, 0.3131, 0.979], ["S", 0.8166, 0.3146, 0.1046], ["Mo", 0.3185, 0.9823, 0.0405], ["S", 0.9851, 0.6478, 0.9784], ["S", 0.9831, 0.6469, 0.1037], ["Mo", 0.1521, 0.1493, 0.041], ["S", 0.8182, 0.8148, 0.9788], ["S", 0.8193, 0.8147, 0.1042], ["Mo", 0.3181, 0.4816, 0.0425], ["S", 0.9839, 0.1485, 0.9792], ["S", 0.985, 0.1471, 0.1043], ["Mo", 0.4853, 0.8147, 0.0417], ["S", 0.1482, 0.4792, 0.9808], ["S", 0.1505, 0.4814, 0.105], ["Mo", 0.4839, 0.3143, 0.0413], ["S", 0.1517, 0.9825, 0.978], ["S", 0.1529, 0.9829, 0.1031], ["Mo", 0.6523, 0.6482, 0.0418], ["S", 0.3185, 0.3164, 0.9788], ["S", 0.3179, 0.3142, 0.1043], ["Mo", 0.818, 0.9809, 0.0418], ["S", 0.4862, 0.6481, 0.98], ["S", 0.486, 0.6489, 0.1046], ["Mo", 0.6507, 0.1475, 0.0419], ["S", 0.3177, 0.8133, 0.9786], ["S", 0.3178, 0.8159, 0.1038], ["Mo", 0.8176, 0.4804, 0.041], ["S", 0.4858, 0.149, 0.9785], ["S", 0.4833, 0.1474, 0.104], ["Mo", 0.9853, 0.815, 0.0412], ["S", 0.6504, 0.4806, 0.9787], ["S", 0.6516, 0.4807, 0.1039], ["Mo", 0.983, 0.3136, 0.0426], ["S", 0.6515, 0.9813, 0.9792], ["S", 0.6515, 0.981, 0.1044], ["N", 0.8419, 0.0816, 0.5645], ["O", 0.1349, 0.948, 0.7419], ["Y", 0.908, 0.6182, 0.2634], ["O", 0.6664, 0.7482, 0.5204], ["Y", 0.4929, 0.5448, 0.552], ["Y", 0.2524, 0.6992, 0.349], ["O", 0.1535, 0.1704, 0.5718], ["Y", 0.1788, 0.7652, 0.7361], ["Y", 0.1989, 0.6891, 0.8558], ["Ta", 0.207, 0.3904, 0.4293], ["N", 0.7453, 0.6148, 0.7364], ["N", 0.1691, 0.6569, 0.6495], ["O", 0.8625, 0.7226, 0.3316], ["O", 0.307, 0.562, 0.8767], ["O", 0.7816, 0.1965, 0.4081], ["Ta", 0.7291, 0.3786, 0.5809], ["O", 0.5539, 0.7937, 0.8543], ["O", 0.0877, 0.2151, 0.4627], ["N", 0.2375, 0.0409, 0.4216], ["O", 0.5764, 0.3987, 0.5593], ["Y", 0.1742, 0.3204, 0.6489], ["N", 0.1192, 0.1928, 0.7767], ["N", 0.9584, 0.4499, 0.2694], ["Y", 0.4126, 0.707, 0.6615], ["O", 0.9275, 0.8473, 0.6158], ["O", 0.9862, 0.0865, 0.6621], ["Ta", 0.9939, 0.4903, 0.659], ["Ta", 0.8033, 0.8368, 0.4649], ["Y", 0.5723, 0.2647, 0.4681], ["Y", 0.8493, 0.2549, 0.7796], ["O", 0.5418, 0.0476, 0.4823], ["N", 0.3789, 0.7632, 0.5466], ["O", 0.8886, 0.9235, 0.3903], ["O", 0.3783, 0.2127, 0.8789], ["O", 0.3365, 0.5079, 0.4784], ["Y", 0.7412, 0.778, 0.6744], ["O", 0.0355, 0.4155, 0.8347], ["O", 0.2861, 0.3068, 0.3835], ["Ta", 0.3578, 0.1766, 0.3704], ["O", 0.9707, 0.5445, 0.7322], ["N", 0.6238, 0.2019, 0.6183], ["O", 0.0253, 0.8176, 0.2123], ["Y", 0.5999, 0.9116, 0.5449], ["O", 0.015, 0.3768, 0.6008], ["Ta", 0.8499, 0.5719, 0.7855], ["N", 0.8709, 0.5351, 0.6208], ["O", 0.5506, 0.376, 0.397], ["Y", 0.7796, 0.1286, 0.6504], ["Y", 0.9446, 0.5714, 0.4628], ["Y", 0.5536, 0.3621, 0.8361], ["O", 0.8491, 0.4917, 0.3793], ["Y", 0.0694, 0.8709, 0.3681], ["O", 0.0939, 0.6853, 0.5241], ["O", 0.2861, 0.9891, 0.6402], ["O", 0.3993, 0.88, 0.7109], ["O", 0.4486, 0.213, 0.767], ["Ta", 0.753, 0.8408, 0.3316], ["O", 0.5119, 0.1266, 0.3846], ["O", 0.8027, 0.668, 0.441], ["Y", 0.2506, 0.446, 0.7926], ["O", 0.9572, 0.3093, 0.6996], ["O", 0.847, 0.9128, 0.7583], ["Y", 0.9256, 0.3611, 0.3494], ["O", 0.6671, 0.1047, 0.7279], ["O", 0.0573, 0.4341, 0.4651], ["Ta", 0.0275, 0.0368, 0.7336], ["N", 0.3873, 0.8314, 0.2695], ["O", 0.7176, 0.0761, 0.8322], ["Y", 0.374, 0.1724, 0.5886], ["Y", 0.2974, 0.8533, 0.4811], ["O", 0.3263, 0.9042, 0.8217], ["Y", 0.5247, 0.9073, 0.7829], ["O", 0.2613, 0.6515, 0.7823], ["N", 0.2607, 0.0671, 0.3118], ["Ta", 0.1895, 0.0927, 0.4889], ["O", 0.6356, 0.8938, 0.6343], ["N", 0.7844, 0.3605, 0.5085], ["O", 0.3076, 0.4806, 0.707], ["O", 0.6823, 0.4753, 0.293], ["Y", 0.6637, 0.7097, 0.8041], ["O", 0.3065, 0.4879, 0.5953], ["O", 0.1591, 0.4716, 0.3683], ["Y", 0.2418, 0.9236, 0.2486], ["Y", 0.4958, 0.4563, 0.7081], ["O", 0.4713, 0.4856, 0.7977], ["Ta", 0.9671, 0.0174, 0.5787], ["O", 0.663, 0.9508, 0.3458], ["O", 0.6097, 0.6569, 0.354], ["O", 0.7096, 0.9538, 0.4568], ["O", 0.1193, 0.7624, 0.3035], ["O", 0.7475, 0.3732, 0.7994], ["O", 0.3715, 0.2572, 0.4994], ["O", 0.4195, 0.8414, 0.4042], ["O", 0.7445, 0.5883, 0.8466], ["O", 0.0331, 0.7094, 0.8151], ["O", 0.5639, 0.7497, 0.7344], ["Ta", 0.5988, 0.0136, 0.4072], ["N", 0.2313, 0.981, 0.5323], ["Y", 0.4692, 0.1009, 0.6954], ["O", 0.361, 0.2759, 0.6591], ["Y", 0.1857, 0.5477, 0.5457], ["O", 0.8055, 0.8778, 0.2636], ["Y", 0.8841, 0.2193, 0.4891], ["Ta", 0.6977, 0.5366, 0.3612], ["O", 0.1296, 0.7348, 0.4126], ["N", 0.9695, 0.9464, 0.5032], ["O", 0.5629, 0.6051, 0.6381], ["Y", 0.2709, 0.0716, 0.8165], ["Y", 0.116, 0.807, 0.5986], ["H", 0.3915, 0.7667, 0.2412], ["H", 0.969, 0.8632, 0.2131], ["H", 0.0049, 0.4214, 0.2405], ["H", 0.4897, 0.8948, 0.2802], ["H", 0.3112, 0.5088, 0.9063], ["H", 0.7158, 0.0334, 0.8659], ["H", 0.4721, 0.7094, 0.8687], ["H", 0.0267, 0.371, 0.869]]}, "definitions": "The barrier for holes is the channel's valence edge less the insulator's, and that for electrons is the insulator's conduction edge less the channel's. By our own rule, the glass's valence edge passes over one filled level for every 20 anions, which in oxides usually puts it 0.2 to 0.7 eV under the highest, and with nitrogen can put it further. Its conduction edge passes over up to as many empty levels that are spread over fewer than ten atoms.", "run_times": ["r²SCAN and HSE06 on the channel in our DFT code, 2 runs (3 to 12 atoms): 8 to 30 s each on 16 vCPUs (AMD EPYC, Intel Xeon).", "melt, quench and vibrations of the glass with PET-MAD, 6 runs (95 atoms): 1,697 to 2,143 s each on 4 vCPUs (AMD EPYC).", "r²SCAN relaxation of the glass in our DFT code, 6 runs (95 atoms): 144 to 539 s each on 16 vCPUs (AMD EPYC, Intel Xeon).", "levels of the glass in our DFT code, once with HSE06 and twice with dielectric-dependent PBE0, 6 runs (95 atoms): 181 to 455 s each on 16 vCPUs (AMD EPYC, Intel Xeon).", "melt and quench of the film with PET-MAD, 16 runs (117 atoms): 1,217 to 2,464 s each on 4 vCPUs (AMD EPYC).", "relaxation of the sheet on the film with PET-MAD and D3, 16 runs (153 atoms): 369 to 781 s each on 4 vCPUs (AMD EPYC).", "r²SCAN+rVV10 relaxation of the stack in our DFT code, 15 runs (153 atoms): 61 to 150 s each on 16 vCPUs (AMD EPYC, Intel Xeon).", "r²SCAN+rVV10 relaxation of the stack in our DFT code, with no result as it stopped with an error, 2 runs: 111 to 113 s each on 16 vCPUs (AMD EPYC)."]}